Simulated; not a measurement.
{"formula": "Ta3V2Ga3", "space_group": "P6_3/mcm", "property": "electric field gradients and quadrupole couplings", "method": {"name": "r²SCAN", "program": "dft", "known_error": "In our tests on 74 crystals, none a known magnet or with a U, 83 quadrupole couplings lay typically 10% from the measured ones, but small ones can be far off, and in four salts with nearly degenerate d orbitals Fe's Mössbauer splittings were mostly 1.6 to 3 times too large."}, "notes": ["The gradients are for atoms at rest. Vzz is the tensor's principal value of largest size. A coupling is the size of eQVzz/h, for the isotope's tabulated quadrupole moment Q (Stone, IAEA, INDC(NDS)-0833, 2021).", "Spin–orbit coupling is left out, which can move the gradients at and beside Ta. In our tests it moved some heavy elements' by next to nothing, and Bi's in Bi₂Se₃ by over half.", "The gradients are those of the magnetic state, whose order, uneven filling of the orbitals or slight distortion can give a site a gradient or an asymmetry that the structure's symmetry forbids. Where it makes a site's atoms differ, the largest is given. An NQR line leaves out the hyperfine field of that order, which would split it."], "caution": "Some of these results are doubtful; see the notes after them.", "values": {"sites": {"Ta": {"Vzz_1e21_V_per_m2": 10.6, "asymmetry": 0.05, "isotope": "181Ta", "quadrupole_coupling_size_MHz": 816, "highest_NQR_line_MHz": 175}, "V": {"Vzz_1e21_V_per_m2": -2.65, "asymmetry": 0.0, "isotope": "51V", "quadrupole_coupling_size_MHz": 3.33, "highest_NQR_line_MHz": 0.714}, "Ga": {"Vzz_1e21_V_per_m2": 6.15, "asymmetry": 0.52, "Vzz_axis": "along c", "isotope": "69Ga", "quadrupole_coupling_size_MHz": 25.4, "highest_NQR_line_MHz": 13.3}}}, "structure": {"cell": {"a": 7.549, "c": 5.038}, "sites": [["Ta", "6g", 0.2338, 0, 0.25], ["V", "4d", "1/3", "2/3", 0], ["Ga", "6g", 0.5928, 0, 0.25]], "relaxed_in": "r²SCAN", "starting_structure": "a guess, made by putting other elements into another crystal's structure, and relaxing or resizing it with learned potentials"}, "ground_state": {"method": "r²SCAN", "program": "dft", "energy_above_hull_meV_per_atom": 2, "magnetic_order": "antiferromagnetic"}, "notes_on_the_results": {"notes": ["By Löwdin's projections, Ga's p orbital along the axis of Vzz holds 0.82 electrons, and the two across it 0.94 each on average. These counts move charge from anions to cations, so they compare only between sites with like neighbours, and to about 0.03 electron. In our tests an imbalance of under 0.2 electron followed the gradient poorly.", "At Ta and V, a coarser mesh of k-points may change the gradient by up to a quarter, or by 0.04 × 10²¹ V/m² where it is small.", "The remaining notes are on the crystal's structure and ground state.", "Only some starts reach its moments, and DFT often gives such a metal moments that the real one lacks, so this one's may not be real."]}, "run_times": {"this_property": ["r²SCAN single point with electric field gradients, 2 runs (16 atoms, spin-polarised): 45 s (490 k-points) and 1.7 min (1,053 k-points) on 16 vCPUs (AMD EPYC).", "r²SCAN single point (16 atoms, 490 k-points, spin-polarised): 59 s on 16 vCPUs (AMD EPYC).", "Together these used 54 vCPU-minutes."]}}